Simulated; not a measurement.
{"formula": "NaSrInI4", "space_group": "Imma", "property": "orbital make-up of the electronic states", "method": {"name": "r²SCAN+rVV10, with Löwdin's projections of the states", "program": "our DFT code", "known_error": "In our tests on 61 crystals, our DFT code and VASP agreed within 0.05 eV on a centre and 1 point on a share nine times in ten, but another choice of orbitals often changes a share by 10 to 60% of itself, and typically moves a centre by 0.1 eV, or by 0.3 for an early metal's d and 0.7 for a metal's p."}, "notes": ["Our DFT code projects the states on free atoms' orbitals, made orthogonal by Löwdin's method, and our own script averages over energy, so counts and shares are approximate.", "A shell's centre is the mean energy of the middle 80% of its filled states, over all its element's atoms, and its marks are the means around their 10% and 90% points. Its count includes its share of the bonds, so a formally empty shell has one too.", "Energies are from the valence-band top, and states are counted down to −17 eV. A shell may have gaps between its marks, so its centre is a mean and needn't be a level. Weight in a distant band can pull a mark far out, and the centre too.", "The shares of the highest filled and the lowest empty state are means over any states that are degenerate with them. Those within 0.3 eV can differ, since a flatter band nearby can outweigh that state.", "The rest of the states lies in shells that aren't named, such as most elements' outer s, or in no orbital, as between the atoms. Most metals' empty p shells aren't projected on, so their neighbours' counts and shares take in part of that weight.", "The empty d shell of Sr is projected on for the shares, and not for the counts.", "The d shell of Sr is wide enough to take in part of the neighbours' states, so its weight in the filled states can be too high.", "These states are calculated without spin–orbit coupling, which would split I 5p and In 5p.", "The remaining notes are on the crystal's structure and ground state.", "The gap of a halide in r²SCAN+rVV10 is typically 25 to 35% too narrow, by our tests."], "caution": "The crystal's structure or ground state is in some doubt; see the notes after the results.", "structure": {"cell": {"a": 10.713, "b": 10.365, "c": 10.425}, "sites": [["Na", "4c", 0.25, 0.25, 0.25], ["Sr", "4a", 0, 0, 0], ["In", "4e", 0, 0.25, 0.593], ["I", "8h", 0, 0.0594, 0.3025], ["I", "8i", 0.1898, 0.25, -0.0446]], "relaxed_in": "r²SCAN+rVV10", "starting_structure": "a calculated one from the Alexandria database"}, "values": {"filled_shells": {"In 5s": {"electrons_per_atom": 2.0, "centre_eV": -2.73, "lower_mark_eV": -4.5, "upper_mark_eV": -0.2}, "In 5p": {"electrons_per_atom": 1.0, "centre_eV": null, "lower_mark_eV": null, "upper_mark_eV": -1.7}, "I 5p": {"electrons_per_atom": 5.6, "centre_eV": -2.19, "lower_mark_eV": -3.3, "upper_mark_eV": -1.3}}, "shares_within_0.3_eV_of_the_valence_band_top_percent": {"I 5p": 59, "In 5s": 36, "Sr 4d": 2, "In 5p": 1, "the rest": 2}, "shares_within_0.3_eV_of_the_conduction_band_bottom_percent": {"In 5p": 68, "Sr 4d": 8, "I 5p": 4, "the rest": 21}, "shares_of_the_highest_filled_state_percent": {"I 5p": 62, "In 5s": 35, "Sr 4d": 2, "the rest": 2}, "shares_of_the_lowest_empty_state_percent": {"In 5p": 64, "Sr 4d": 8, "I 5p": 1, "the rest": 26}}, "ground_state": {"method": "r²SCAN+rVV10", "program": "our DFT code", "energy_above_hull_meV_per_atom": 61, "magnetic_order": "none"}, "notes_on_the_results": {"notes": ["Part of In 5p lies far down, among the s bands, which pull its lower mark down to −12.3 eV, and can pull its centre too, which comes out at −4.11 eV, so neither is given as a value.", "The remaining notes are on the crystal's structure and ground state.", "The crystal's relaxation moved far from the starting structure."]}, "run_times": {"this_property": ["Our DFT code, r²SCAN+rVV10 single point with density of states, 2 runs (14 atoms, 4×4×4 k-mesh, 8×8×8 k-mesh for the density of states): 51 s to 1.8 min each on 16 vCPUs (Intel Xeon).", "Of these, the runs added for the analysis of the shells (methods run: r²SCAN+rVV10) used 28 vCPU-minutes.", "Of these, the runs added for the analysis of the band edges (methods run: r²SCAN+rVV10) used 14 vCPU-minutes.", "A calculation may also rest on runs that weren't added for it."]}}